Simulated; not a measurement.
{"formula": "Sr3Pd4Sb4", "space_group": "Immm", "property": "optical response and colour of a metal", "method": {"name": "r²SCAN+rVV10", "program": "dft", "known_error": "In our tests on 21 metals, its reflectance near 633 nm missed the measured one by 4 percentage points in the median, but by 19 to 28 in copper, TiN and AuAl₂, and in an earlier test by 38 in VN."}, "notes": ["The spectrum is that of independent particles, without local fields or spin–orbit coupling. The free electrons' damping isn't calculated, but taken as 0.1 eV. The transitions between bands are smeared by 0.1 eV, and their lifetimes, which would smooth peaks and dips, are left out.", "A reflectance is a flat surface's at normal incidence, and the colour is that of its mirror reflection in daylight. They and ε are means over polarisations. The film is free-standing and has that mean ε, and the sunlight is AM1.5G. The sphere is far smaller than the wavelength, and a value for a range is a mean over photon energy.", "The lowest plasmon is taken as the first energy at which ε₁ rises through zero with an ε₂ under 2, or under 5 if that zero is sharp. The strongest peak of energy loss can lie far higher. Over 8 eV ε₁ often grazes zero, so the plasmon can be many eV wide, and another zero could have counted. Its energy hasn't been tested against measurement."], "structure": {"cell": {"a": 4.555, "b": 4.63, "c": 26.251}, "sites": [["Sr", "2a", 0, 0, 0], ["Sr", "4j", 0.5, 0, 0.3487], ["Pd", "4i", 0, 0, 0.2501], ["Pd", "4j", 0.5, 0, 0.0985], ["Sb", "4i", 0, 0, 0.4453], ["Sb", "4j", 0.5, 0, 0.1976]], "relaxed_in": "r²SCAN+rVV10", "starting_structure": "a calculated one from the Alexandria database"}, "values": {"unscreened_plasma_energy_of_free_electrons_eV": 3.42, "least_unscreened_plasma_energy_over_polarisations_eV": 2.42, "polarisation_of_plasmon_and_onset": "along b", "lowest_plasmon_eV": 12.91, "interband_onset_eV": null, "reflectance_percent": {"450 nm": 33, "550 nm": 38, "633 nm": 47, "650 nm": 48}, "permittivity_at_633_nm": {"ε1": -1.8, "ε2": 9.1}, "interband_ε2": {"0.5 eV": 48, "0.75 eV": 22, "1 eV": 19, "1.25 eV": 11, "1.5 eV": 11, "2 eV": 8.1, "3 eV": 8.0, "5 eV": 6.8}, "plasmonic_quality_−ε1/ε2_at_633_nm": 0.2, "colour_CIELAB": {"L*": 69, "a*": 2, "b*": 6, "C*": 7}, "sunlight_absorbed_by_an_opaque_piece_percent": 52, "daylight_through_a_10_nm_film_percent": 52, "width_of_hyperbolic_range_eV": 0.0, "absorption_of_a_small_sphere_in_water_um2_per_um3": {"400 to 700 nm": 22, "700 to 1350 nm": 11}, "mean_interband_ε2_from_800_to_2500_nm": 19}, "ground_state": {"method": "r²SCAN+rVV10", "program": "dft", "energy_above_hull_meV_per_atom": 0, "magnetic_order": "none"}, "notes_on_the_results": {"notes": ["The free electrons' plasma energy is 3.42 eV (3.5 along a, 4.1 along b and 2.4 along c). The plasmon is given for light polarised along b, where the crystal conducts best. That polarisation's ε₁ first rises through zero at 1.34 eV, but with an ε₂ of 6.8 that is too damped to count as a plasmon. The lowest zero that is sharp, or has little loss, is the plasmon at 12.91 eV.", "Up to 8 eV, the mean ε₂ of the transitions between bands has a local peak of 8.8 at 3.2 eV. For light polarised along b, the ε₂ of the transitions between bands is already over 1 at 0.3 eV, the lowest energy that is looked at, so no onset is given. A clear window, in which it stays under 1 just above the plasmon, is looked for only where the plasmon lies under 5 eV.", "At 633 nm, by axis, ε is 4.4 + 5.9i along a, −1.2 + 13i along b and −8.6 + 8.7i along c. Depending on the polarisation, it reflects 27% along a, 48% along b and 66% along c, a contrast of 39 points.", "Between 0.5 and 5 eV, a small sphere of it in water absorbs with its most prominent peak at 2.67 eV, where its cross-section for each volume is 32 μm² per μm³ and ε is −2.2 + 4.0i for the polarisation that absorbs most. By 5 eV that cross-section has risen further, to 59. The sphere's plasmon needs ε₁ near −3.5 and a small ε₂.", "From 4.82 eV to 6.59 eV, ε₁ is negative for one polarisation and positive for another, and that is the widest of several such stretches. But to count as hyperbolic it has to be larger in size than ε₂ in both, and no such range is 0.05 eV wide. Within that stretch it comes nearest at 5.48 eV, where ε is 1.2 + 6.2i along a, −0.88 + 5.7i along b and −0.94 + 5.6i along c."]}, "run_times": {"this_property": ["r²SCAN+rVV10 single point with independent-particle optics (11 atoms, 240 k-points, 195 bands, k·p interpolation between the k-points): 81 s on 16 vCPUs (AMD EPYC)."]}}